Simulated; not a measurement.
{"formula": "KNaTl2Cl8", "space_group": "I-4", "property": "refractive index and optical absorption", "method": {"name": "r²SCAN+rVV10 by independent particles, moved to HSE06's gap, without excitons, local fields, phonons or spin–orbit coupling", "program": "dft", "known_error": "In our tests on 54 crystals with direct gaps over 1.2 eV, it missed the refractive index measured below the gap by 3% on average, while Abbe numbers were about a quarter too high, and absorption near the edge was often only half the measured."}, "notes": ["If p, d or f levels of Tl form a band edge, spin–orbit coupling mixes them, which can shrink the spread between polarisations.", "The onsets share the error of HSE06's gap. In our tests on 150 semiconductors to which it gave 1 to 4 eV, HSE06 missed the measured gap by 0.3 eV on average, and was up to about 1 eV too narrow in ionic ones.", "The remaining notes are on the crystal's structure and ground state.", "The gap of a halide in r²SCAN+rVV10 is typically 25 to 35% too narrow, by our tests."], "values": {"refractive_index_at_long_wavelengths": 1.83, "electronic_permittivity": 3.37, "refractive_index_at_589_nm": 1.9, "refractive_index_at_589_nm_by_polarisation": {"across c": 1.92, "along c": 1.86}, "birefringence_at_long_wavelengths": 0.05, "birefringence_at_589_nm": 0.057, "abbe_number": 16, "onset_of_direct_absorption_at_1_per_μm_eV": 3.48, "onset_above_band_gap_eV": 0.02, "onset_of_direct_absorption_at_10_per_μm_eV": 3.92, "direct_absorption_at_589_nm_per_μm": 0, "efficiency_of_an_ideal_solar_cell_0.5_μm_thick_by_direct_absorption_percent": 1.3}, "structure": {"cell": {"a": 6.716, "c": 14.712}, "sites": [["K", "2a", 0, 0, 0], ["Na", "2c", 0, 0.5, 0.25], ["Tl", "2b", 0, 0, 0.5], ["Tl", "2d", 0, 0.5, 0.75], ["Cl", "8g", 0.1734, 0.2526, 0.4081], ["Cl", "8g", 0.1854, 0.7583, 0.834]], "relaxed_in": "r²SCAN+rVV10", "starting_structure": "a calculated one from the Alexandria database"}, "ground_state": {"method": "r²SCAN+rVV10", "program": "dft", "energy_above_hull_meV_per_atom": 12, "magnetic_order": "none"}, "notes_on_the_results": {"notes": ["Every transition is moved up by 0.91 eV, which makes the least direct gap 3.46 eV, as in HSE06. That is also its band gap.", "The transition across r²SCAN+rVV10's least direct gap, at Γ, is allowed: its Kane energy 2|p|²/m is 1.26 eV, as a mean over polarisations (1.9 across c and 0.00 along c). That is summed over the 2 transitions within about 0.03 eV of the lowest.", "Some polarisation reaches 1 per μm at 3.47 eV, and at 3.57 eV all of them do, a spread of 0.10 eV. By axis, it is first reached at 3.47 eV across c and 3.57 eV along c.", "Up to 10 eV, the mean ε₂, smoothed by 0.1 eV, has peaks of 3.4 at 4.6 eV, 2.3 at 5.9 eV and 4.3 at 9.3 eV."]}, "run_times": {"this_property": ["HSE06 single point with band energies (12 atoms, 32 k-points, bands at 3 k-points): 40 s on 16 vCPUs (AMD EPYC).", "r²SCAN+rVV10 single point with independent-particle optics (12 atoms, 75 k-points, 110 bands, k·p interpolation between the k-points): 52 s on 4 vCPUs (Intel Xeon).", "r²SCAN+rVV10 single point with independent-particle optics (12 atoms, 75 k-points, 1 k-point for the optics, 26 empty bands): 56 s on 4 vCPUs (Intel Xeon).", "Together these used 18 vCPU-minutes."]}}